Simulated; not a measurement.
{"formula": "SbP3O9", "space_group": "C222_1", "property": "band gap", "method": {"name": "HSE06, without phonons or spin–orbit coupling, but for the values that name the coupling", "program": "dft"}, "notes": ["HSE06's band edges were sought on its k-mesh, at points where the ground state's bands lie at or near their edges, and where its own levels pointed to a narrower gap. So a place that symmetry doesn't fix is usually taken from those bands, and is only rough.", "The change that spin–orbit coupling makes to the gap is from HSE06 made self-consistent with it.", "Coordinates of k are in the reciprocal axes of the conventional cell."], "structure": {"cell": {"a": 8.684, "b": 11.261, "c": 7.062}, "sites": [["Sb", "4a", 0.1589, 0, 0], ["P", "4a", 0.7316, 0, 0], ["P", "8c", 0.0174, 0.325, 0.4577], ["O", "4b", 0, 0.3778, 0.25], ["O", "8c", 0.0056, 0.1964, 0.0303], ["O", "8c", 0.119, 0.3942, 0.94], ["O", "8c", 0.1674, 0.3747, 0.5334], ["O", "8c", 0.1819, 0.0279, 0.6777]], "relaxed_in": "r²SCAN", "starting_structure": "a guess, made by putting other elements into another crystal's structure, and relaxing or resizing it with learned potentials"}, "values": {"band_gap_eV": 6.02, "gap_type": "indirect", "valence_top_at": "zone-boundary point k = (0, 1, 0.5)", "conduction_bottom_at": "near k = (0.52, 0.46, 0.41)", "least_direct_gap_eV": 6.19, "least_direct_gap_at": "near k = (0.52, 0.46, 0.41)", "band_gap_with_spin_orbit_eV": 5.87, "least_direct_gap_with_spin_orbit_eV": 5.98}, "ground_state": {"method": "r²SCAN", "program": "dft", "energy_above_hull_meV_per_atom": 9, "band_gap_eV": 5.22, "band_gap_with_spin_orbit_eV": 5.07, "magnetic_order": "none"}, "notes_on_the_results": {"notes": ["The remaining notes are on the crystal's structure and ground state.", "An estimate puts this formula's other structure higher. It rests on a stored DFT result in the DFT code's r²SCAN+rVV10, shifted by a fit to the scale of the DFT code's r²SCAN. Only the shift depends on a structure that a learned potential relaxed."], "on_the_method": {"known_error": "In our tests on 19 crystals other than halides to which it gave over 6 eV, HSE06 missed the measured gap, mostly an edge of absorption, by 0.65 eV on average, and was usually too narrow."}}, "run_times": {"this_property": ["HSE06 single point with band energies, 2 runs (26 atoms, 3×3×3 k-mesh): 35 s (bands at 6 k-points) and 36 s (bands at 4 k-points) on 16 vCPUs (AMD EPYC).", "HSE06+SOC single point with band energies (26 atoms, 3×3×3 k-mesh, bands at 4 k-points): 2.9 min on 32 vCPUs (AMD EPYC).", "Together these used 1.8 vCPU-hours."]}}